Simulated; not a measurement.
{"material": "amorphous SiO₂/largely crystalline HfO₂ with an oxide layer of 50% C and 50% Gd", "family": "dipole layers between amorphous silica and largely crystalline hafnia", "design": {"dopant": "Gd", "codopant": "C", "share": 50}, "added_cations_1e14_per_cm2": {"C": 3.63, "Gd": 3.63}, "method": "Learned potentials made this structure. NEP89 quenched the two films, and PET-MAD relaxed them, and then, with every mass set to 25 u, melted the middle of the stack at 5000 K, held it at 3200 K for 4.5 ps, cooled it to 1400 K in 9 ps and then to 100 K, and relaxed it. r²SCAN in VASP at 420 eV (PAW, Γ point, dipole correction) then relaxed it for up to 12 steps, towards 0.12 eV/Å. Atoms tagged 0 stayed where the potentials put them, and those tagged 2 moved as one body. A threshold shift is the vacuum step of a blank, which is the same stack with a layer of HfO₂, less this stack's. The learned potential is poor for open 4f shells, so it melted Y in place of Gd, and only the DFT relaxation tells the two apart. There Gd is trivalent, with its 4f electrons held in the core, so their levels are left out of the gap. In trials with C alone, no chain of bonds joined the silica to the hafnia in 12 of 16 cells. The shift of such a cell is that of two separate faces with the oxide between them, and not of a bonded gate stack. About half of the carbon was free CO₂. Our DFT code has no PAW file of Eu, Gd or Yb with 4f in the core, so VASP calculated these cells. The undoped ones are our DFT code's.", "check_against_measurements": "This method missed its check: for six elements, differences between mean shifts were 0.32 V off, where 0.25 was allowed and predicting no change gives 0.44. That supports a large change's direction, and not its size. The other quantities are unchecked. No measured shift was compared for C. Measured with Gd alone, in other stacks: about −0.35 V from a cap of unknown dose, though +0.11 V without the gate's silicon overlayer (Caraveo-Frescas et al., Applied Physics Letters, 2012).", "limits": "There is no silicon channel, gate metal or fixed charge, and the layer was put at the interface by hand. The potentials have no explicit long-range electrostatics. PET-MAD's energies favour large dipoles more than r²SCAN's do, so it probably exaggerates differences between layers. The slab's free faces can set its gap. The melt's height is fixed by an assumed volume for each oxide, which the added thickness mostly repeats.", "note": "This is one small glass. Its step scatters from glass to glass by 0.6 to 1.2 V, depending on the layer, so only the mean of many is a prediction. A state's shares are of its weight inside VASP's PAW spheres, and another division would give other shares.", "zero_of_the_shifts": "The blank only adds HfO₂ to HfO₂, which should shift nothing, yet its vacuum step lies 0.26 ± 0.05 V from that of the stack with no layer, for an unknown cause. So the zero of these shifts is unsure by about that much, and those from the blank were mostly more negative than the measured ones.", "threshold_shift_of_all_cells_V": {"mean": -0.53, "standard_error": 0.09, "cells": 125, "mean_from_the_stack_with_no_layer": -0.276}, "r2SCAN": {"vacuum_step_hafnia_less_silica_eV": -1.09, "slab_gap_eV": 4.132, "highest_filled_state_shares": {"O": 0.92, "Si": 0.0, "Hf": 0.08, "C": 0.0, "Gd": 0.0}, "lowest_empty_state_shares": {"O": 0.12, "Si": 0.0, "Hf": 0.87, "C": 0.0, "Gd": 0.0}, "threshold_shift_V": 0.083, "largest_force_left_eV_per_angstrom": 0.775, "dopants": {"C": {"effective_coordination_number": 2.71, "oxygen_bond_angstrom": 1.26, "share_of_its_oxygens_on_Si": 0.0, "share_of_its_oxygens_on_Hf": 0.36}, "Gd": {"effective_coordination_number": 5.22, "oxygen_bond_angstrom": 2.326, "share_of_its_oxygens_on_Si": 0.45, "share_of_its_oxygens_on_Hf": 0.45}}, "Si_O_Si_bridges": 45, "oxygens_on_one_Si": 7, "O_O_bonds": 0}, "structure_from_the_learned_potentials": {"cell_angstrom": [10.5, 10.5, 30.0], "elements": "O Si O Si O O O O O O Si O Si O O O O Si O Si O O O Si O O Si O O O O Si Si Si O O Si O Si O O O O O O O Si Si Si O Si O Si Si O Si O O O O Si O Si Si O O O O O O Si O O Hf O O Hf Hf Hf Hf O Hf O O Hf O Hf Hf Hf Hf O Hf O O O Hf O O Hf Hf O O O O O O O O O O O Hf Hf O O O O O Hf O Hf Hf O Hf Hf O O O Hf O O O O O O O Hf O O O O O O O C C O O O O Gd O O O O Gd C O C O O Gd O O Gd O", "tags": "0111001110100100101001000110011000001110001100011101000001111011111110112112122221121222211112211221122221221212112122212112111222211211111212111111111111111111111111", "positions_angstrom": [[3.092, 1.121, 7.781], [0.552, 7.889, 11.921], [5.404, 5.593, 9.882], [5.845, 9.2, 11.014], [2.183, 6.984, 5.989], [3.866, 6.94, 8.03], [1.703, 2.231, 9.736], [10.229, 8.756, 12.982], [3.059, 0.309, 12.136], [9.058, 6.115, 8.699], [2.878, 9.682, 10.973], [5.565, 9.463, 7.622], [1.804, 0.98, 8.746], [0.554, 5.338, 10.399], [3.583, 2.873, 5.966], [0.832, 9.074, 6.628], [7.547, 1.826, 10.698], [8.568, 6.41, 7.188], [2.057, 10.17, 9.671], [7.041, 9.083, 8.184], [3.903, 4.361, 8.264], [1.252, 0.054, 14.265], [1.005, 6.893, 8.301], [4.42, 4.039, 6.749], [9.868, 6.897, 6.299], [6.186, 8.083, 12.149], [6.336, 1.762, 11.79], [9.535, 0.22, 5.62], [8.294, 2.97, 8.249], [8.988, 0.05, 14.484], [4.302, 9.041, 10.546], [8.001, 0.454, 6.152], [0.483, 0.132, 6.354], [3.167, 1.306, 6.175], [6.786, 10.088, 5.415], [8.024, 4.979, 6.566], [1.905, 5.332, 11.543], [6.152, 5.365, 12.396], [6.252, 6.812, 13.162], [7.524, 7.674, 7.43], [7.779, 2.079, 5.974], [0.487, 0.898, 7.801], [6.893, 8.976, 9.789], [3.385, 4.756, 15.49], [7.997, 10.326, 7.682], [5.934, 3.531, 6.956], [3.774, 6.914, 6.386], [8.342, 3.006, 9.891], [1.986, 1.031, 13.158], [2.016, 8.538, 11.693], [7.532, 3.424, 6.898], [2.912, 5.872, 10.337], [3.947, 5.738, 9.137], [5.308, 9.598, 6.025], [4.627, 8.132, 5.674], [0.841, 7.464, 6.777], [4.285, 0.281, 5.608], [7.6, 4.354, 10.411], [5.893, 0.208, 11.61], [4.565, 0.182, 15.634], [10.322, 9.682, 14.326], [4.343, 5.45, 5.921], [10.45, 6.482, 9.484], [6.11, 4.622, 10.951], [9.832, 2.898, 10.437], [0.756, 1.453, 12.156], [5.411, 3.139, 11.354], [1.604, 3.747, 11.832], [6.371, 1.986, 13.396], [1.712, 0.873, 5.543], [0.797, 2.624, 11.02], [2.826, 2.106, 14.011], [3.707, 3.125, 22.579], [1.409, 6.281, 19.818], [5.856, 3.707, 16.048], [8.908, 8.372, 24.533], [6.206, 6.953, 20.611], [10.205, 3.12, 24.161], [2.293, 8.373, 23.06], [4.957, 3.121, 24.163], [6.428, 10.121, 22.771], [6.651, 6.964, 15.994], [3.193, 2.656, 17.909], [8.957, 6.62, 22.576], [8.518, 10.166, 20.52], [8.908, 1.374, 24.533], [10.204, 6.62, 24.161], [10.206, 10.12, 24.162], [7.542, 1.371, 23.058], [1.192, 10.13, 19.776], [1.066, 2.907, 19.544], [3.035, 2.993, 19.97], [1.76, 8.274, 20.544], [8.957, 10.12, 22.576], [3.659, 8.374, 24.537], [4.051, 4.708, 17.409], [9.832, 9.129, 19.487], [3.658, 4.878, 24.537], [2.292, 4.874, 23.062], [8.846, 5.628, 18.399], [0.082, 8.696, 15.59], [0.849, 4.871, 24.584], [3.658, 1.374, 24.536], [8.908, 4.873, 24.534], [1.18, 6.623, 22.772], [8.352, 7.366, 16.964], [8.958, 3.121, 22.575], [6.101, 8.37, 24.581], [2.602, 5.659, 18.382], [6.43, 3.12, 22.772], [9.694, 4.244, 14.038], [4.956, 10.12, 24.162], [9.859, 8.667, 17.428], [7.356, 6.509, 19.131], [6.1, 1.371, 24.584], [7.558, 8.372, 21.037], [1.179, 3.121, 22.774], [1.179, 10.123, 22.773], [7.543, 4.871, 23.058], [7.673, 1.548, 20.947], [2.292, 1.372, 23.062], [9.856, 3.031, 20.423], [10.173, 0.939, 20.452], [7.542, 8.372, 23.058], [4.323, 10.344, 20.503], [8.285, 3.543, 19.183], [4.975, 1.729, 20.386], [3.707, 10.122, 22.578], [4.956, 6.62, 24.162], [6.428, 6.621, 22.771], [3.708, 6.624, 22.577], [6.78, 4.918, 21.091], [3.217, 10.279, 18.879], [0.85, 8.371, 24.585], [0.904, 10.218, 17.786], [2.481, 1.085, 20.901], [6.456, 3.178, 20.224], [4.897, 4.074, 19.282], [10.138, 5.136, 20.02], [0.85, 1.37, 24.585], [5.229, 6.267, 17.143], [6.1, 4.87, 24.583], [0.031, 6.883, 18.243], [3.655, 8.657, 15.691], [7.188, 0.093, 17.946], [4.677, 9.394, 15.673], [10.227, 7.737, 10.537], [7.516, 6.817, 14.162], [5.925, 8.959, 15.728], [2.371, 4.805, 20.907], [4.296, 3.645, 13.774], [5.061, 6.784, 14.273], [3.189, 5.272, 12.778], [8.249, 10.188, 17.298], [4.915, 8.423, 20.437], [2.886, 6.587, 14.463], [10.387, 4.942, 14.632], [6.416, 0.916, 17.411], [7.136, 3.758, 16.227], [7.668, 4.903, 16.655], [0.582, 5.633, 15.27], [7.142, 0.814, 15.187], [6.951, 10.138, 19.136], [7.898, 2.8, 15.972], [2.739, 0.731, 16.953], [1.08, 6.463, 12.576]]}, "structure_after_r2SCAN": {"cell_angstrom": [10.5, 10.5, 30.0], "elements": "O Si O Si O O O O O O Si O Si O O O O Si O Si O O O Si O O Si O O O O Si Si Si O O Si O Si O O O O O O O Si Si Si O Si O Si Si O Si O O O O Si O Si Si O O O O O O Si O O Hf O O Hf Hf Hf Hf O Hf O O Hf O Hf Hf Hf Hf O Hf O O O Hf O O Hf Hf O O O O O O O O O O O Hf Hf O O O O O Hf O Hf Hf O Hf Hf O O O Hf O O O O O O O Hf O O O O O O O C C O O O O Gd O O O O Gd C O C O O Gd O O Gd O", "tags": "0111001110100100101001000110011000001110001100011101000001111011111110112112122221121222211112211221122221221212112122212112111222211211111212111111111111111111111111", "positions_angstrom": [[3.092, 1.121, 7.781], [0.496, 7.984, 11.849], [5.4, 5.532, 9.875], [5.786, 9.182, 10.92], [2.183, 6.984, 5.989], [3.866, 6.94, 8.03], [1.734, 2.244, 9.73], [10.227, 8.986, 12.845], [3.088, 0.342, 12.034], [9.058, 6.115, 8.699], [2.862, 9.676, 10.913], [5.565, 9.463, 7.622], [1.804, 0.98, 8.746], [0.506, 5.391, 10.41], [3.583, 2.873, 5.966], [0.832, 9.074, 6.628], [7.605, 1.742, 10.512], [8.568, 6.41, 7.188], [1.985, 10.156, 9.654], [7.041, 9.083, 8.184], [3.903, 4.361, 8.264], [1.416, 0.101, 14.204], [1.005, 6.893, 8.301], [4.42, 4.039, 6.749], [9.868, 6.897, 6.299], [6.043, 8.05, 12.036], [6.466, 1.683, 11.673], [9.535, 0.22, 5.62], [8.294, 2.97, 8.249], [9.361, -0.358, 15.117], [4.254, 9.036, 10.42], [8.001, 0.454, 6.152], [0.483, 0.132, 6.354], [3.167, 1.306, 6.175], [6.786, 10.088, 5.415], [8.024, 4.979, 6.566], [1.854, 5.468, 11.512], [5.982, 5.317, 12.378], [6.122, 6.814, 13.071], [7.524, 7.674, 7.43], [7.779, 2.079, 5.974], [0.487, 0.898, 7.801], [6.905, 8.937, 9.773], [3.168, 4.992, 15.28], [7.997, 10.326, 7.682], [5.934, 3.531, 6.956], [3.774, 6.914, 6.386], [8.393, 3.013, 9.869], [2.079, 1.106, 13.07], [2.015, 8.55, 11.691], [7.532, 3.424, 6.898], [2.863, 5.931, 10.272], [3.947, 5.738, 9.137], [5.308, 9.598, 6.025], [4.627, 8.132, 5.674], [0.841, 7.464, 6.777], [4.285, 0.281, 5.608], [7.628, 4.328, 10.456], [5.85, 0.194, 11.469], [4.785, 0.415, 15.186], [10.649, 9.536, 14.314], [4.343, 5.45, 5.921], [10.43, 6.525, 9.466], [6.116, 4.56, 10.937], [9.878, 2.958, 10.434], [0.802, 1.563, 12.165], [5.485, 3.053, 11.343], [1.703, 3.841, 11.787], [6.872, 1.801, 13.228], [1.712, 0.873, 5.543], [0.85, 2.712, 11.002], [2.892, 2.157, 13.972], [3.587, 3.154, 21.826], [1.299, 6.432, 19.362], [5.865, 4.013, 15.418], [8.788, 8.4, 23.781], [6.134, 6.924, 19.816], [10.085, 3.149, 23.409], [2.173, 8.402, 22.308], [4.837, 3.15, 23.41], [6.308, 10.15, 22.018], [6.616, 7.068, 15.828], [3.206, 2.851, 17.38], [8.837, 6.649, 21.823], [8.421, 10.151, 19.738], [8.788, 1.402, 23.78], [10.084, 6.649, 23.408], [10.086, 10.149, 23.41], [7.422, 1.4, 22.305], [1.158, 10.251, 19.211], [1.012, 2.917, 18.886], [2.978, 3.023, 19.438], [1.739, 8.397, 20.02], [8.837, 10.149, 21.823], [3.539, 8.403, 23.784], [3.924, 4.941, 17.132], [9.877, 9.11, 18.917], [3.538, 4.906, 23.785], [2.172, 4.903, 22.309], [8.955, 5.602, 17.887], [0.735, 8.313, 15.248], [0.729, 4.9, 23.831], [3.538, 1.403, 23.783], [8.788, 4.901, 23.781], [1.06, 6.652, 22.02], [8.35, 7.788, 16.42], [8.838, 3.15, 21.822], [5.981, 8.399, 23.829], [2.527, 5.991, 17.92], [6.31, 3.149, 22.02], [9.3, 4.235, 13.328], [4.836, 10.149, 23.41], [9.959, 8.75, 16.891], [7.459, 6.592, 18.418], [5.98, 1.4, 23.831], [7.455, 8.398, 20.278], [1.059, 3.15, 22.021], [1.059, 10.152, 22.021], [7.423, 4.9, 22.305], [7.58, 1.554, 20.211], [2.172, 1.401, 22.309], [9.817, 3.018, 19.777], [10.073, 0.958, 19.822], [7.422, 8.4, 22.306], [4.355, 10.319, 19.818], [8.294, 3.584, 18.544], [4.85, 1.818, 19.803], [3.587, 10.151, 21.825], [4.836, 6.649, 23.409], [6.308, 6.649, 22.018], [3.588, 6.653, 21.825], [6.824, 4.949, 20.338], [3.188, 10.351, 18.268], [0.73, 8.4, 23.833], [0.848, 10.38, 17.229], [2.366, 1.158, 20.244], [6.385, 3.177, 19.578], [4.784, 4.216, 18.884], [10.117, 5.159, 19.502], [0.73, 1.399, 23.833], [5.189, 6.452, 17.054], [5.98, 4.899, 23.831], [0.023, 6.926, 17.707], [3.708, 8.98, 15.342], [6.807, 0.45, 17.844], [4.798, 9.628, 15.338], [10.203, 7.828, 10.454], [7.438, 6.839, 13.971], [6.002, 9.115, 15.536], [2.26, 4.843, 20.238], [4.194, 3.978, 13.652], [4.971, 6.856, 14.217], [3.094, 5.607, 12.7], [8.075, 10.674, 17.59], [4.809, 8.356, 19.81], [2.65, 6.928, 14.44], [9.896, 4.764, 14.167], [6.197, 1.335, 17.21], [7.126, 3.964, 15.733], [7.688, 5.095, 16.156], [0.004, 5.258, 15.047], [7.332, 0.818, 15.118], [6.32, 10.256, 18.818], [7.862, 2.939, 15.667], [2.735, 0.909, 16.345], [0.902, 6.557, 12.542]]}, "run_times": ["melt and quench of 2 cells with the learned potential PET-MAD, 64 runs (166 atoms): 3,452 to 7,091 s each on 4 vCPUs (AMD EPYC).", "r²SCAN relaxation in VASP, 126 runs (166 atoms): 1,033 to 8,499 s each on 16 vCPUs (AMD EPYC, Intel Xeon).", "HSE06 single point in VASP, 4 runs (166 atoms): 1,476 to 3,916 s each on 16 vCPUs (AMD EPYC)."]}